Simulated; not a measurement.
{"formula": "GaTa2V2Se8", "space_group": "Imm2", "property": "relaxed structure and formation energy", "method": {"name": "r²SCAN", "program": "dft", "known_error": "On compounds other than oxides and halides in our tests, it missed measured formation enthalpies by 0.06 eV per atom and volumes by 1.6% on average. Its competing phases and elements may have used any of our builds. Put on one zero, their energies agreed within 0.13 meV per atom in nine of ten, but about one magnetic run in fifty ended in another state."}, "notes": ["The values with spin–orbit coupling rest on a further run, with no atom moved and the spins started along c. All the others leave it out.", "The hull is built from a list of measured and predicted phases of these elements, in the same method. Most of those were relaxed by a learned potential and then loosely by DFT, which in a few left the potential's cell as it was.", "In our tests the cohesive energies of 22 transition metals missed by 0.4 eV per atom on average, and a compound carries its elements' errors in proportion.", "A label such as Se1 counts that element's sites, in the structure's order.", "Our list of phases has no other structure of this formula, so none was compared.", "r²SCAN can choose the wrong magnetic order, or give one to a crystal that really has none."], "caution": "Some of these results are doubtful; see the notes after them.", "values": {"formation_energy_eV_per_atom": -0.948, "energy_above_hull_meV_per_atom": 0, "cohesive_energy_eV_per_atom": 4.66, "band_gap_eV": 0.16, "gap_is_direct": false, "least_direct_gap_eV": 0.63, "density_g_per_cm3": 6.8, "volume_Å3_per_atom": 21.89, "magnetic_order": "ferrimagnetic", "kind_of_order_is_decided_in_this_method": false, "net_moment_μB_per_formula_unit": 1.0, "formation_energy_with_spin_orbit_eV_per_atom": -0.946, "band_gap_with_spin_orbit_eV": 0.16, "dimensions_of_bonding": 3, "is_polar": true, "nearest_neighbours_Å": {"Ga–Se": 2.42, "Ta–Se": 2.44, "V–Se": 2.54}, "neighbours": {"Ga": "4 Se (2 at 2.42 and 2 at 2.46 Å) [GaSe₄ tetrahedron]", "Ta": "6 Se at 2.44 to 2.78 Å, 1 Ta at 3.09 Å and 2 V at 3.15 Å [TaSe₆ octahedron, uneven bonds, angles 75 to 103°]", "V": "6 Se (3 at 2.54 and 3 at 2.67 Å), 2 Ta at 3.15 Å and 1 V at 3.32 Å [VSe₆ octahedron, angles 78 to 99°]", "Se1": "1 Ta at 2.44 Å and 2 V at 2.54 Å", "Se2": "1 Ga at 2.42 Å, 2 V at 2.67 Å and 1 Ta at 2.78 Å", "Se3": "2 Ta at 2.51 Å and 1 V at 2.54 Å", "Se4": "1 Ga at 2.46 Å, 1 V at 2.67 Å and 2 Ta at 2.77 Å"}, "lowest_mixture_of_other_formulas": [{"formula": "TaSe2", "space_group": "R3m", "share_of_atoms": 0.375, "formation_energy_eV_per_atom": -0.939, "structure_is_from": "the Materials Project"}, {"formula": "V3Se4", "space_group": "C2/m", "share_of_atoms": 0.337, "formation_energy_eV_per_atom": -1.047, "structure_is_from": "the Materials Project"}, {"formula": "Ga2Se3", "space_group": "Cc", "share_of_atoms": 0.192, "formation_energy_eV_per_atom": -0.704, "structure_is_from": "the Materials Project"}, {"formula": "Ta3VSe6", "space_group": "P6_322", "share_of_atoms": 0.096, "formation_energy_eV_per_atom": -1.006, "structure_is_from": "the Materials Project"}], "energy_above_that_mixture_meV_per_atom": -11}, "structure": {"cell": {"a": 7.38, "b": 7.437, "c": 10.37}, "sites": [["Ga", "2a", 0, 0, 0], ["Ta", "4c", 0.2094, 0, 0.3948], ["V", "4d", 0, 0.223, 0.6062], ["Se", "4c", 0.2593, 0, 0.6272], ["Se", "4c", 0.272, 0, 0.1301], ["Se", "4d", 0, 0.2627, 0.363], ["Se", "4d", 0, 0.2685, 0.8616]], "relaxed_in": "r²SCAN", "before_relaxation": {"source": "a guess, made by putting other elements into another crystal's structure, and relaxing or resizing it with learned potentials", "space_group": "Imm2", "cell": {"a": 7.368, "b": 7.414, "c": 10.47}, "sites": [["Ga", "2a", 0, 0, 0], ["Ta", "4c", 0.2014, 0, 0.3982], ["V", "4d", 0, 0.2253, 0.6138], ["Se", "4c", 0.2611, 0, 0.6281], ["Se", "4c", 0.2695, 0, 0.1368], ["Se", "4d", 0, 0.2681, 0.3695], ["Se", "4d", 0, 0.2708, 0.8661]]}}, "notes_on_the_results": {"notes": ["DFT reaches this structure both by itself and after a learned potential has taken the relaxation's first steps. No distortion of lower symmetry was looked for, except any that an order of spins or orbitals brings, so the crystal may be unstable against one.", "Through its 4 Se, Ga shares corners with 6 Ta and 6 V. Through its 6 Se, Ta shares edges with 2 Ta and 4 V, and corners with 3 Ga. Through its 6 Se, V shares edges with 4 Ta and 2 V, and corners with 3 Ga.", "The formation energy is relative to α-Ga, bcc Ta, bcc V and trigonal Se.", "The relaxed crystal is itself among the listed phases, one built by analogy with a form of GaCr₂V₂Se₈.", "The magnetic order is undecided, since the runs disagree on how the lowest states rank.", "In its magnetic order, a distortion shifts atoms by up to 0.04 Å, which is averaged out in the structure that is given.", "The band gap runs from the top of the valence bands in the majority spin to the bottom of the conduction bands in the other. Its gap is called direct or indirect in the zone of the magnetic cell, which is twice as large as the crystal's primitive cell and folds its bands.", "Calculated moments can open a gap as narrow as this crystal's in one that is really a metal, as r²SCAN's do in TaSe₂, though a real gap may also be wider."]}, "run_times": {"relaxation_and_ground_state": ["The learned potential PET-OMat, first guess at the structure, which DFT may not use (13 atoms): 10 s on 4 vCPUs (AMD EPYC).", "r²SCAN single point, 7 runs (13 atoms): from 16 s (72 k-points, light settings) to 43 s (5×5×5 k-mesh, spin-polarised) on 4 vCPUs (AMD EPYC), summing to 3.1 min.", "r²SCAN single point, 13 runs (spin-polarised): from 12 s (13 atoms, 192 k-points) to 53 s (26 atoms, 72 k-points) on 16 vCPUs (AMD EPYC), summing to 4.9 min.", "r²SCAN relaxation, 5 runs (spin-polarised): from 26 s (13 atoms, 72 k-points, 6 steps) to 1.9 min (26 atoms, 72 k-points, 7 steps) on 16 vCPUs (AMD EPYC), summing to 5.2 min.", "r²SCAN single point with band energies, 4 runs (26 atoms, spin-polarised): from 24 s (24 k-points, bands at 21 k-points) to 2.1 min (72 k-points, bands at 74 k-points) on 16 vCPUs (AMD EPYC), summing to 4.2 min.", "r²SCAN+SOC single point with band energies (26 atoms, 24 k-points, bands at 21 k-points): 2.0 min on 16 vCPUs (AMD EPYC).", "Together these used 4.6 vCPU-hours."]}}